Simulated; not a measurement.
{"formula": "LaMgRh", "space_group": "Pnma", "property": "plasma frequency and Fermi velocity", "method": {"name": "r²SCAN", "program": "The DFT code and BoltzTraP2 26.3.1", "known_error": "In our tests on 28 metals, its plasma frequencies missed the measured ones by 13% in the median and were mostly too high, most of all in the magnets Fe and FeSn, at 1.7 and 2.6 times the measured."}, "notes": ["BoltzTraP2 interpolated the bands from 924 irreducible k-points. The sums over the Fermi surface are at 300 K, without spin–orbit coupling. The plasma frequency is Drude's, unscreened. All electrons are taken to have one mean free path λ, which isn't calculated. Correlations that make electrons heavier are left out.", "The remaining notes are on the crystal's structure and ground state.", "A crystal with this formula and space group has been made, but this one began from another, predicted structure, and needn't have the same arrangement of atoms."], "values": {"plasma_frequency_eV": 3.35, "rms_fermi_velocity_1e5_m_per_s": 4.34, "resistivity_times_mean_free_path_1e-16_ohm_m2": 20.7, "lowest_plasma_frequency_eV": 2.87, "highest_plasma_frequency_eV": 3.62, "resistivity_times_mean_free_path_along_best_axis_1e-16_ohm_m2": 16.8, "resistivity_times_mean_free_path_along_worst_axis_1e-16_ohm_m2": 28.9}, "structure": {"cell": {"a": 7.303, "b": 4.171, "c": 8.886}, "sites": [["La", "4c", 0.0322, 0.25, 0.1815], ["Mg", "4c", 0.1329, 0.25, 0.5539], ["Rh", "4c", 0.2532, 0.25, 0.869]], "relaxed_in": "r²SCAN", "starting_structure": "a calculated one from the Alexandria database"}, "ground_state": {"method": "r²SCAN", "program": "dft", "energy_above_hull_meV_per_atom": 0, "magnetic_order": "none"}, "notes_on_the_results": {"notes": ["The plasma frequency is 3.62 eV along b, 3.50 along a and 2.87 along c, with a root mean square of 3.35. On their own k-mesh, these sums have 0.51 states per eV and atom at the Fermi level.", "The resistivity times λ is 16.8 × 10⁻¹⁶ Ω m² along b, 19.6 along a and 28.9 along c, with a harmonic mean of 20.7."]}, "run_times": {"this_property": ["r²SCAN single point with band energies, 7 runs (12 atoms, 168 k-points): from 14 s (bands at 60 k-points) to 41 s (bands at 924 k-points) on 16 vCPUs, summing to 2.7 min.", "BoltzTraP2, band interpolation and Boltzmann transport, 4 runs (12 atoms): from 3 s (6 bands, 60 irreducible k-points) to 8 s (6 bands, 924 irreducible k-points) on 4 vCPUs (Intel Xeon), summing to 20 s.", "Together these used 45 vCPU-minutes."]}}